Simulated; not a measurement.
{"formula": "K6Ti2O7", "space_group": "P2_1/c", "property": "elastic stiffness", "method": {"name": "r²SCAN, from the stresses under strains of about 1% with the atoms relaxed, at 0 K", "program": "dft", "known_error": "In our tests of r²SCAN on semiconductors and insulators without moments, the bulk modulus was typically 6% from the measured one (167 crystals), and the shear modulus 4%, mostly too high (57)."}, "notes": ["The constants are the independent ones, in Voigt's notation, with x along a and y in the plane of a and b.", "The first three moduli are a polycrystal's, as Hill's means of Reuss's and Voigt's bounds, and they give the sound speeds and the Debye temperature. The hydrostatic bulk modulus is a single crystal's, in the limit of zero pressure. The minimum conductivity is Cahill's estimate of what vibrations alone would carry in the same solid fully disordered, at high temperature, and isn't the crystal's.", "An elastically stable crystal can still have unstable vibrations.", "The remaining notes are on the crystal's structure and ground state.", "In a wide-gap oxide of Ti, V, Nb, Ta, Mo or W, the gap in r²SCAN is typically 0 to 15% below the measured edge of absorption, by our tests."], "structure": {"cell": {"a": 6.552, "b": 9.267, "c": 11.287, "beta": 123.36}, "sites": [["K", "4e", 0.09, 0.2047, 0.2187], ["K", "4e", 0.2948, 0.526, 0.0455], ["K", "4e", 0.4428, 0.1562, 0.067], ["Ti", "4e", 0.1914, 0.6447, 0.6337], ["O", "2a", 0, 0, 0], ["O", "4e", 0.0013, 0.1986, 0.4275], ["O", "4e", 0.2618, 0.5969, 0.8065], ["O", "4e", 0.4655, 0.6745, 0.6356]], "relaxed_in": "r²SCAN", "starting_structure": "a calculated one from the Materials Project"}, "values": {"bulk_modulus_GPa": 36.9, "shear_modulus_GPa": 18.1, "young_modulus_GPa": 46.7, "poisson_ratio": 0.29, "elastically_stable": true, "elastic_constants_GPa": {"C11": 65.4, "C12": 26.2, "C13": 24.8, "C22": 66.6, "C23": 26.7, "C33": 50.2, "C44": 21.7, "C55": 17.0, "C66": 18.7, "C15": 0.5, "C25": 1.9, "C35": 5.0, "C46": 0.7}, "density_g_per_cm3": 2.57, "hydrostatic_bulk_modulus_GPa": 36.3, "bulk_modulus_bounds_GPa": [36.3, 37.5], "shear_modulus_bounds_GPa": [17.8, 18.4], "universal_anisotropy_index": 0.21, "bulk_over_shear_modulus": 2.04, "young_moduli_along_x_y_z_GPa": [49.7, 49.2, 34.7], "linear_compressibilities_along_x_y_z_per_TPa": [7.64, 6.97, 12.9], "longitudinal_sound_speed_km_per_s": 4.88, "transverse_sound_speed_km_per_s": 2.66, "mean_sound_speed_km_per_s": 2.97, "debye_temperature_K": 330, "minimum_lattice_thermal_conductivity_W_per_m_K": 0.79}, "ground_state": {"method": "r²SCAN", "program": "dft", "energy_above_hull_meV_per_atom": 3, "magnetic_order": "none"}, "notes_on_the_results": {"notes": ["The remaining notes are on the crystal's structure and ground state.", "The crystal's relaxation began in space group Pc with 30 atoms in the primitive cell, and ended within 0.03 Å of the higher symmetry of space group P2_1/c."]}, "run_times": {"this_property": ["r²SCAN relaxation in a fixed cell for the elastic constants, 9 runs (30 atoms, 36 k-points): from 12 s (1 step) to 55 s (4 steps) on 16 vCPUs (AMD EPYC), summing to 5.8 min."]}}